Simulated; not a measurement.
{"material": "TiNBr on MoSe₂", "family": "stacked monolayers of unlike semiconductors", "design": {"first": "MoSe2", "second": "TiNBr"}, "what": "The band offsets of one monolayer on another. The barrier for an electron is the second sheet's conduction edge less the first's, and for a hole the first's valence edge less the second's. Where a sheet's two faces are of different elements, the one named last faces the other sheet. A polar sheet's free structure may be given either way up. No sheet's stability was tested. Structures are Cartesian, in Å.", "method": "Each free sheet is relaxed in r²SCAN+rVV10 within its structure type, after a rough relaxation in PBEsol. Its band edges against the vacuum are HSE06's, with r²SCAN's shift by spin–orbit coupling. A slightly strained common cell, relaxed in r²SCAN+rVV10, adds the dipole that joining makes. It stands for a twisted or incommensurate stack, on which the spacing and binding depend. The sheets' mixing of states and screening of each other are left out, as are excitons, and an alloy is one ordered cell. All is in VASP, without spin polarisation.", "check_against_measurements": {"summary": "No barrier for electrons was scored against a measurement in this family. Five between dichalcogenides of Mo, W or Pt were missed by 0.07 eV on average (Baranowski 2017, Li 2021, Catanzaro 2023, Zhao 2024, Zhang 2025). The one that was found for another sheet, from MoS₂ into BN, is converted from two measurements for holes that disagree (Xing 2020, Huberich 2026), and the calculation is 1.3 eV under their mean. The barrier for holes failed its check, mostly through doubtful measurements that it missed by up to 2.8 eV, as from WSe₂ into SnS₂ (Zribi 2019). It was 0.4 to 0.5 eV too small into BN from three dichalcogenides (Ulstrup 2019, Sushko 2020, Magorrian 2022), and 0.4 too large from MoSe₂ into PbI₂ (Xiao 2020). From WS₂ into GaS it is 0.97 eV, against 0.58 for stoichiometric GaS and 0.92 for a sulphur-poor film (Lu 2021). The least change below is a guess from those misses. No binding energy was checked.", "properties": {"barrier for electrons": {"bar": "unchecked", "least_change_taken_as_resolved": "0.6 eV"}}, "failed": {"barrier for holes": "an error in a change of 1.12 eV, against a bar of 0.35 and 1.07 for predicting no change, mostly through three doubtful measurements among nine"}}, "caution": "Some of these results are doubtful; see the notes after them.", "first": {"name": "MoSe2", "formula": "MoSe2", "structure_type": "trigonal prisms, like MoS₂", "edges_against_the_facing_vacuum_eV": {"r2SCAN": {"valence": -5.551, "conduction": -3.987}, "HSE06": {"valence": -5.744, "conduction": -3.84}, "HSE06_with_spin_orbit_shift": {"valence": -5.643, "conduction": -3.849}}, "edges_in_this_cell's_zone": ["K", "K"], "gap_eV": 1.795, "least_direct_gap_eV": 1.795, "vacuum_rise_from_far_to_facing_side_eV": 0.0, "before_relaxing": {"symbols": ["Se", "Mo", "Se"], "cell": [[3.3536, 0.0, 0.0], [-1.6768, 2.904303, 0.0], [0.0, 0.0, 17.349461]], "positions": [[-0.0, 1.936202, 7.0], [0.0, 0.0, 8.674731], [-0.0, 1.936202, 10.349461]]}, "relaxed": {"symbols": ["Se", "Mo", "Se"], "cell": [[3.307754, 0.0, 0.0], [-1.653877, 2.864599, 0.0], [0.0, 0.0, 17.318361]], "positions": [[-0.0, 1.909733, 7.0], [-0.0, 0.0, 8.65918], [-0.0, 1.909733, 10.318361]]}}, "second": {"name": "TiNBr", "formula": "TiNBr", "structure_type": "rectangular, like FeOCl", "edges_against_the_facing_vacuum_eV": {"r2SCAN": {"valence": -6.545, "conduction": -5.611}, "HSE06": {"valence": -6.939, "conduction": -5.342}, "HSE06_with_spin_orbit_shift": {"valence": -6.931, "conduction": -5.334}}, "edges_in_this_cell's_zone": ["Γ", "Γ"], "gap_eV": 1.597, "least_direct_gap_eV": 1.597, "vacuum_rise_from_far_to_facing_side_eV": -0.0, "before_relaxing": {"symbols": ["Ti", "Ti", "N", "Br", "N", "Br"], "cell": [[3.349, 0.0, 0.0], [0.0, 3.927, 0.0], [0.0, 0.0, 19.49912]], "positions": [[0.0, 0.0, 10.41612], [1.6745, 1.9635, 9.083], [0.0, 1.9635, 10.16616], [1.6745, 0.0, 12.49912], [1.6745, 0.0, 9.33296], [0.0, 1.9635, 7.0]]}, "relaxed": {"symbols": ["Ti", "Ti", "N", "Br", "N", "Br"], "cell": [[3.354744, 0.0, 0.0], [0.0, 3.920715, 0.0], [0.0, 0.0, 19.479949]], "positions": [[0.0, 0.0, 10.496397], [1.677372, 1.960358, 8.983553], [0.0, 1.960358, 10.085304], [1.677372, 0.0, 12.479949], [1.677372, 0.0, 9.394645], [0.0, 1.960358, 7.0]]}}, "alignment": "type II, with electrons in TiNBr and holes in MoSe₂, 0.26 eV apart", "barriers_from_first_into_second_eV": {"electron": -1.531, "hole": 1.333}, "stack": {"principal_strains": [[0.0133, 0.0071], [-0.007, -0.0128]], "spacing_A": 3.53, "rigid_binding_meV_per_A2": 13.29, "rise_of_second_sheet_by_the_dipole_eV": -0.045, "before_relaxing": {"symbols": ["Se", "Mo", "Se", "Se", "Mo", "Se", "Se", "Mo", "Se", "Se", "Mo", "Se", "Se", "Mo", "Se", "Se", "Mo", "Se", "Se", "Mo", "Se", "Se", "Mo", "Se", "Ti", "Ti", "N", "Br", "N", "Br", "Ti", "Ti", "N", "Br", "N", "Br", "Ti", "Ti", "N", "Br", "N", "Br", "Ti", "Ti", "N", "Br", "N", "Br", "Ti", "Ti", "N", "Br", "N", "Br", "Ti", "Ti", "N", "Br", "N", "Br"], "cell": [[6.662664, 0.0, 0.0], [-3.331332, 11.611264, 0.0], [0.0, 0.0, 26.11031]], "positions": [[3.331332, 1.93521, 7.0], [4.996998, 2.902816, 8.65918], [3.331332, 1.93521, 10.318361], [-1.665666, 10.643658, 7.0], [3.331332, -0.0, 8.65918], [-1.665666, 10.643658, 10.318361], [1.665666, 4.838026, 7.0], [3.331332, 5.805632, 8.65918], [1.665666, 4.838026, 10.318361], [-0.0, 1.93521, 7.0], [1.665666, 2.902816, 8.65918], [-0.0, 1.93521, 10.318361], [1.665666, 10.643658, 7.0], [0.0, 0.0, 8.65918], [1.665666, 10.643658, 10.318361], [-0.0, 7.740842, 7.0], [1.665666, 8.708448, 8.65918], [-0.0, 7.740842, 10.318361], [4.996997, 4.838026, 7.0], [0.0, 5.805632, 8.65918], [4.996997, 4.838026, 10.318361], [3.331332, 7.740842, 7.0], [-1.665666, 8.708448, 8.65918], [3.331332, 7.740842, 10.318361], [3.641332, 7.910843, 15.613913], [1.975666, 5.975631, 17.126757], [3.641332, 5.975631, 16.025006], [1.975666, 7.910843, 13.630361], [1.975666, 7.910843, 16.715665], [3.641332, 5.975631, 19.11031], [3.641332, 4.040421, 15.613913], [1.975666, 2.10521, 17.126757], [3.641332, 2.10521, 16.025006], [1.975666, 4.040421, 13.630361], [1.975666, 4.040421, 16.715665], [3.641332, 2.10521, 19.11031], [3.641332, 0.17, 15.613913], [-1.355666, 9.846053, 17.126757], [0.31, 9.846053, 16.025006], [1.975666, 0.17, 13.630361], [1.975666, 0.17, 16.715665], [0.31, 9.846053, 19.11031], [0.31, 7.910843, 15.613913], [-1.355666, 5.975631, 17.126757], [0.31, 5.975631, 16.025006], [-1.355666, 7.910843, 13.630361], [-1.355666, 7.910843, 16.715665], [0.31, 5.975631, 19.11031], [0.31, 4.040421, 15.613913], [5.306998, 2.10521, 17.126757], [0.31, 2.10521, 16.025006], [5.306998, 4.040421, 13.630361], [5.306998, 4.040421, 16.715665], [0.31, 2.10521, 19.11031], [0.31, 0.17, 15.613913], [1.975666, 9.846053, 17.126757], [3.641332, 9.846053, 16.025006], [5.306998, 0.17, 13.630361], [5.306998, 0.17, 16.715665], [3.641332, 9.846053, 19.11031]]}, "relaxed": {"symbols": ["Se", "Mo", "Se", "Se", "Mo", "Se", "Se", "Mo", "Se", "Se", "Mo", "Se", "Se", "Mo", "Se", "Se", "Mo", "Se", "Se", "Mo", "Se", "Se", "Mo", "Se", "Ti", "Ti", "N", "Br", "N", "Br", "Ti", "Ti", "N", "Br", "N", "Br", "Ti", "Ti", "N", "Br", "N", "Br", "Ti", "Ti", "N", "Br", "N", "Br", "Ti", "Ti", "N", "Br", "N", "Br", "Ti", "Ti", "N", "Br", "N", "Br"], "cell": [[6.662664, 0.0, 0.0], [-3.331332, 11.611264, 0.0], [0.0, 0.0, 26.343088]], "positions": [[3.331813, 1.934714, 7.004659], [4.997546, 2.904009, 8.652409], [3.332528, 1.93607, 10.30541], [-1.665206, 10.643628, 7.00281], [3.331249, 0.001852, 8.652104], [-1.666306, 10.637635, 10.295957], [1.666018, 4.835728, 7.00011], [3.331132, 5.808787, 8.645055], [1.664077, 4.842592, 10.290653], [0.000479, 1.934713, 7.004661], [1.666224, 2.90401, 8.652403], [0.001193, 1.936069, 10.305408], [1.666133, 10.643628, 7.002811], [-7.4e-05, 0.001854, 8.652105], [1.665032, 10.637635, 10.295957], [0.000693, 7.741311, 7.000002], [1.667012, 8.708805, 8.648045], [0.003055, 7.739167, 10.296336], [4.997356, 4.835727, 7.000111], [-0.000206, 5.808786, 8.645064], [4.995417, 4.842591, 10.290652], [3.332024, 7.741316, 7.0], [-1.664325, 8.708805, 8.648048], [3.334387, 7.739172, 10.296339], [3.640312, 7.910087, 15.810656], [1.974472, 5.976153, 17.360006], [3.641121, 5.97594, 16.241539], [1.970902, 7.912666, 13.823358], [1.975023, 7.910474, 16.929132], [3.641659, 5.975506, 19.343088], [3.640172, 4.040258, 15.814105], [1.974671, 2.104996, 17.35999], [3.641493, 2.105397, 16.241707], [1.978879, 4.033395, 13.831428], [1.975733, 4.040434, 16.931491], [3.64138, 2.105109, 19.343032], [3.640255, 0.170197, 15.812475], [-1.35676, 9.845802, 17.359597], [0.30989, 9.845598, 16.241637], [1.977915, 0.174586, 13.827895], [1.976178, 0.169967, 16.92988], [0.310076, 9.845988, 19.342475], [0.308982, 7.910085, 15.810661], [-1.356861, 5.976142, 17.359996], [0.309787, 5.97593, 16.241542], [-1.360436, 7.912666, 13.823357], [-1.356322, 7.910472, 16.929125], [0.310328, 5.975505, 19.343088], [0.308847, 4.040257, 15.814113], [5.306012, 2.104992, 17.359995], [0.310156, 2.105406, 16.241719], [5.310214, 4.033395, 13.831429], [5.307066, 4.040442, 16.931493], [0.310046, 2.105109, 19.343034], [0.308919, 0.170194, 15.812466], [1.974571, 9.845802, 17.359598], [3.641211, 9.845589, 16.241631], [5.309246, 0.174586, 13.827896], [5.307498, 0.169968, 16.929882], [3.641404, 9.845987, 19.342473]]}}, "notes_on_the_results": {"warnings": ["Whatever its alignment is said to be, the junction has next to no gap, by HSE06's or r²SCAN's edges or at the k-points of the strained stack. Electrons can then cross between the sheets, which the stack's coarse k-mesh counts badly, so the dipole, the barriers and the type of alignment are unreliable."]}, "run_times": ["r²SCAN+rVV10 relaxation of a free sheet in VASP, on 10×10 k-points (3 atoms): 293 s on 16 vCPUs (Intel Xeon).", "r²SCAN and HSE06 bands of a free sheet in VASP, on 18×18 k-points (3 atoms): 258 s on 16 vCPUs (Intel Xeon).", "r²SCAN bands of a free sheet with spin–orbit coupling in VASP, on 36×36 k-points (3 atoms): 449 s on 16 vCPUs (Intel Xeon).", "r²SCAN+rVV10 relaxation of a free sheet in VASP, on 10×8 k-points (6 atoms): 735 s on 16 vCPUs (AMD EPYC).", "r²SCAN and HSE06 bands of a free sheet in VASP, on 14×12 k-points (6 atoms): 1,091 s on 16 vCPUs (Intel Xeon).", "r²SCAN bands of a free sheet with spin–orbit coupling in VASP, on 28×24 k-points (6 atoms): 1,035 s on 16 vCPUs (AMD EPYC).", "r²SCAN+rVV10 search for the stack's spacing in VASP, on 4×2 k-points (60 atoms): 2,026 s on 16 vCPUs (AMD EPYC).", "r²SCAN+rVV10 relaxation of the stack in VASP, on 4×2 k-points (60 atoms): 1,771 s on 16 vCPUs (AMD EPYC).", "r²SCAN+rVV10 energy and dipole of the stack in VASP, on 4×2 k-points (60 atoms): 980 s on 16 vCPUs (AMD EPYC).", "r²SCAN+rVV10 energy and dipole of the stack's lower sheet in VASP, on 4×2 k-points (24 atoms): 549 s on 16 vCPUs (AMD EPYC).", "r²SCAN+rVV10 energy and dipole of the stack's upper sheet in VASP, on 4×2 k-points (36 atoms): 1,056 s on 16 vCPUs (Intel Xeon)."]}